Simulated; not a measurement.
{"material": "amorphous Fe₅₆B₃₁Sc₁₃", "nominal_atomic_percent": {"B": 31.0, "Fe": 56.0, "Sc": 13.0}, "how_its_cells_were_made": "The learned potential PET-OMat-S 1.0 cooled 4 melts of about 100 atoms (starting temperature 2500 to 3000 K) at 68 to 82 K/ps, with its pressure corrected to DFT's, to 45% of their starting temperature, and then to 300 K in a few ps. VASP, in r²SCAN at one k-point, with collinear spin from a ferromagnetic start, then relaxed each glass's atoms and volume at 0 K. So fast a quench leaves more disorder than a real glass has, and the composition may really crystallise or unmix.", "cell": "Number 1 of 4. One cell's values scatter about the glass's.", "atoms_in_the_cell": {"B": 31, "Fe": 56, "Sc": 13}, "structure": {"method": "A learned potential's quench, relaxed in r²SCAN by VASP.", "cubic_cell_side_angstrom": 10.33, "positions_angstrom": {"B": [[8.16, 3.78, 7.89], [9.01, 0.88, 3.56], [3.31, 6.76, 2.37], [7.25, 3.04, 4.86], [1.54, 3.95, 7.16], [5.88, 9.94, 3.4], [4.33, 6.8, 3.79], [0.92, 2.81, 5.94], [1.12, 6.24, 0.31], [10.25, 2.04, 10.05], [2.04, 0.93, 3.8], [8.9, 2.47, 8.81], [2.18, 6.31, 9.32], [3.64, 3.49, 0.12], [6.47, 4.13, 1.2], [0.39, 9.26, 8.69], [8.13, 8.06, 4.16], [3.64, 10.01, 1.46], [2.59, 9.97, 2.92], [0.73, 4.14, 3.2], [2.97, 8.19, 6.8], [8.43, 1.82, 0.07], [4.06, 0.95, 7.98], [8.41, 7.39, 9.66], [6.95, 9.3, 4.69], [10.25, 10.27, 7.25], [7.92, 0.09, 0.55], [10.0, 5.66, 3.3], [5.8, 6.13, 6.61], [8.4, 2.43, 3.75], [5.48, 3.04, 0.19]], "Fe": [[4.7, 9.1, 7.87], [2.97, 4.5, 8.67], [4.21, 1.53, 0.68], [9.17, 4.15, 4.44], [2.35, 8.28, 8.79], [7.39, 5.74, 0.21], [2.41, 2.1, 9.26], [7.08, 9.02, 9.58], [9.58, 6.52, 1.0], [2.22, 10.33, 7.65], [0.51, 2.0, 7.91], [6.96, 0.99, 4.52], [6.95, 4.09, 3.18], [7.45, 7.81, 1.35], [3.18, 4.94, 3.45], [9.15, 0.39, 9.03], [4.13, 8.67, 2.94], [1.18, 4.76, 5.06], [8.49, 5.87, 8.2], [6.9, 9.82, 6.78], [5.15, 5.05, 10.09], [8.06, 9.63, 2.72], [3.03, 5.42, 0.74], [1.6, 6.17, 7.24], [1.31, 5.83, 2.27], [5.44, 5.86, 2.16], [0.45, 10.1, 3.18], [9.86, 4.22, 6.79], [6.46, 7.19, 8.32], [5.75, 5.56, 4.57], [3.58, 10.09, 9.73], [9.81, 7.84, 2.97], [4.55, 3.58, 2.0], [4.6, 2.91, 8.67], [7.15, 7.56, 5.94], [7.32, 3.5, 9.73], [0.25, 2.21, 3.89], [6.17, 7.85, 3.46], [1.07, 0.75, 5.65], [1.2, 0.27, 10.08], [9.66, 0.86, 1.43], [6.14, 4.69, 8.02], [5.79, 9.81, 1.28], [4.03, 6.63, 8.05], [5.03, 3.07, 4.23], [4.74, 7.64, 5.68], [8.82, 8.56, 7.82], [7.99, 6.16, 3.29], [2.62, 2.75, 4.43], [0.85, 8.51, 6.75], [7.48, 4.67, 6.04], [9.52, 8.95, 0.29], [2.87, 2.28, 6.86], [0.17, 7.18, 9.02], [4.24, 1.05, 3.01], [9.32, 9.48, 5.2]], "Sc": [[5.78, 2.26, 6.58], [4.66, 7.72, 0.24], [2.05, 7.71, 4.4], [0.29, 4.39, 9.33], [9.59, 6.64, 5.68], [3.73, 4.8, 6.11], [9.12, 3.75, 1.65], [6.33, 1.03, 9.2], [8.84, 1.76, 6.23], [1.75, 8.36, 1.28], [6.78, 1.75, 1.93], [1.84, 2.45, 1.67], [3.93, 10.29, 5.37]]}}, "density": {"method": "The volume that VASP's r²SCAN gave after the learned potential's quench.", "known_error": "Against 31 measured amorphous metals it was 3% high on average, and its root-mean-square error in a change was 9%.", "g_per_cm3": 6.1}}